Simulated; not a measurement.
{"formula": "NiRhIr2", "space_group": "C2/m", "property": "Mössbauer parameters", "of": {"nucleus": "193Ir"}, "method": {"name": "r²SCAN", "program": "dft", "known_error": "These runs use the DFT code's usual PAW data, as the ground state did."}, "notes": ["The hyperfine field rests on the calculated magnetic order, leaves out its orbital and dipolar parts, which can be as large, and isn't given as a value. It has hardly been tested at this nucleus, and may be several times off.", "Spin–orbit coupling is left out, which can move the gradients at and beside Ir. In our tests it moved some heavy elements' by next to nothing, and Bi's in Bi₂Se₃ by over half.", "The gradients are those of the magnetic state, whose order, uneven filling of the orbitals or slight distortion can give a site a gradient or an asymmetry that the structure's symmetry forbids.", "The remaining notes are on the crystal's structure and ground state.", "r²SCAN can give a metal moments that are too large, or that the real one lacks, and can choose the wrong order."], "values": {"sites": {"Ir": {"isomer_shift_mm_per_s": 0.61, "quadrupole_splitting_mm_per_s": 0.85, "Vzz_1e21_V_per_m2": 5.53, "asymmetry": 0.0, "Vzz_axis": "at 35° to its shortest bond (to Ni)", "contact_hyperfine_field_T": null}}}, "structure": {"cell": {"a": 8.768, "b": 2.685, "c": 4.611, "beta": 100.33}, "sites": [["Ni", "2a", 0, 0, 0], ["Rh", "2d", 0, 0.5, 0.5], ["Ir", "4i", 0.2511, 0, 0.7546]], "relaxed_in": "r²SCAN", "starting_structure": "a calculated one from the Alexandria database"}, "ground_state": {"method": "r²SCAN", "program": "dft", "energy_above_hull_meV_per_atom": 27, "magnetic_order": "ferromagnetic"}, "notes_on_the_results": {"notes": ["The parameters are for atoms at rest. Velocities are for the γ ray of 73 keV. The splitting has the sign of eQVzz, for the ground level's tabulated quadrupole moment Q of +751 mb (Stone, IAEA, INDC(NDS)-0833, 2021).", "At Ir the calculation gives a contact hyperfine field of −8.8 T, counted as positive along the crystal's net spin moment.", "By Löwdin's projections in the DFT code, Ir's d orbitals hold 7.89 electrons, and dxy + dx²−y² − (dxz + dyz)/2 − dz² is −0.11, with z along the axis of Vzz. These counts move charge from anions to cations, so they compare only between sites with like neighbours, and to about 0.03 electron. A positive imbalance makes Vzz more positive, but uneven p orbitals, which aren't counted, often outweigh it.", "The isomer shift is against Ir metal, from the density at the nucleus by a straight line that is fitted to the measured shifts of 7 sites. So few sites make the known error itself unsure, and five of them are complex ions, which we calculated in salts of our own choice."]}, "run_times": {"this_property": ["r²SCAN single point with electric field gradients (4 atoms, 19,000 k-points, spin-polarised): 8.2 min on 16 vCPUs (Intel Xeon).", "r²SCAN single point with electric field gradients on a coarser k-mesh as a check (4 atoms, 8,232 k-points, spin-polarised): 1.9 min on 16 vCPUs (Intel Xeon).", "r²SCAN single point (4 atoms, 4,320 k-points, spin-polarised): 1.8 min on 16 vCPUs (Intel Xeon).", "Together these used 3.2 vCPU-hours."]}}